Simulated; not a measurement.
{"material": "amorphous Si₀.₇Al₀.₃O₀.₇₄N₀.₇₄ on SiGe₃", "family": "amorphous insulators on silicon, germanium and other cubic channels", "design": {"channel": "SiGe3", "host": "Si", "guest": "Al", "share": 0.3, "nitrogen": 0.5}, "what": "one periodic stack of amorphous Si₀.₇Al₀.₃O₀.₇₄N₀.₇₄ and SiGe₃(001), with two interfaces", "formula": "Al19Ge64N53O53Si68", "method": "A stack is periodic, with two abrupt interfaces on SiGe₃(001), and has no native oxide, interlayer, hydrogen or fixed charge. The insulator has just enough extra anions to take the electrons of the faces' cut bonds. The channel is an unstrained, ordered cell of eight atoms, and not a random alloy. The insulator was melted and quenched between the faces by the learned potential PET-MAD, with every mass set to 25 u, under restraints that keep the channel whole, its back bonds free of anions, the anions apart and the film unpolarised. Then r²SCAN relaxed it for up to about eight steps at one k-point, with the channel's inner planes held, and lined up the two sides by the potentials at their atoms. The insulator's edges are medians over 6 cells of the glass alone, which PET-MAD quenched and r²SCAN relaxed. They are from PBE0 with 1/ε∞ of exact exchange, in one snapshot of PET-MAD's zero-point and 300 K vibrations. The channel's edges are HSE06's at r²SCAN's lattice, with the valence edge raised as spin–orbit coupling raises r²SCAN's. The code is our DFT code, but for the channel's lattice and spin–orbit shift and the glass's ε∞, which are VASP's.", "check_against_measurements": {"summary": "This method failed its check, against internal photoemission from one group on 12 channels and photoemission from seven groups on silicon. Between channels, a change in the insulator's conduction edge over the channel's valence edge was 0.68 eV off (root mean square), where 0.5 was allowed and predicting no change gives 0.70. A change of insulator was 0.69 eV off for electrons, against 0.64, and 0.87 for holes, against 0.92. Without silica, both were about twice as far off as predicting no change. Against internal photoemission, the conduction edges of insulators other than silica lay 0.5 eV too low on silicon, on average, and 0.5 eV too high on germanium. Barriers for holes were 0.7 eV too high on average, and Al₂O₃'s and HfO₂'s on silicon 0.9 to 2.3 eV too high. Nine of the alloy channels weren't compared, SiGe among them. The channel's gap, which the barrier for electrons subtracts, is unchecked, as are the density, the permittivity and the bonds.", "properties": {}}, "caveats": ["The potential feels no long-range field, and it sets where the ions near the interface end up, and so the interface's dipole. Melting eight pairs again in r²SCAN moved their mean barriers by up to 0.7 eV, and the standard errors leave that out.", "A stack has a gap if r²SCAN gives it over 0.3 eV at its one k-point. The others are averaged in, and the mean is unsound if they are the majority.", "By our own rule, a cell is partly crystallised if its cations' strongest Bragg peak is over half a perfect crystal's. Glassy ones have 0.15 to 0.4 of it, and some lie between.", "The hybrid's gaps of these glasses can miss those of real films by about 2 eV either way. Silica's is 9.9 eV against a measured 8.9 (Afanas'ev and Stesmans, 2000)."], "this_stack": {"electron_barrier_ev": null, "hole_barrier_ev": null, "r2scan_gap_at_one_k_point_ev": 0.044}, "mean_of_all_stacks": {"electron_barrier_ev": null, "hole_barrier_ev": null, "percent_with_a_gap": 20.0}, "partly_crystallised": false, "strongest_bragg_peak_of_the_cations": 0.203, "mean_atom_of_the_channel_faces": {"bonds_to_insulator_anions": 1.688, "bonds_to_insulator_cations": 0.188, "bonds_along_the_face": 0.0, "share_with_under_four_bonds": 0.312}, "largest_force_left_ev_angstrom": 0.096, "quench_ps": 13.8, "structure_from_learned_potential": {"lattice_angstrom": [[11.229, 0.0, 0.0], [0.0, 11.229, 0.0], [0.0, 0.0, 33.363]], "sites_fractional": [["Ge", 0.9916, 0.9908, 0.4165], ["Ge", 0.178, 0.2147, 0.4276], ["Ge", 0.9844, 0.5201, 0.4253], ["Ge", 0.2764, 0.784, 0.4139], ["Ge", 0.4873, 0.0016, 0.4105], ["Ge", 0.7932, 0.2761, 0.4281], ["Ge", 0.5707, 0.574, 0.4471], ["Ge", 0.7751, 0.7829, 0.417], ["Ge", 0.3522, 0.1409, 0.379], ["Ge", 0.3968, 0.6162, 0.3864], ["Ge", 0.874, 0.1316, 0.3766], ["Ge", 0.867, 0.6274, 0.3753], ["Si", 0.1178, 0.3907, 0.3836], ["Si", 0.1281, 0.883, 0.3744], ["Si", 0.636, 0.3951, 0.3884], ["Si", 0.6354, 0.8882, 0.3737], ["Si", 0.2514, 0.0042, 0.335], ["Si", 0.2548, 0.5025, 0.3414], ["Si", 0.7542, 0.0088, 0.3342], ["Si", 0.7461, 0.4956, 0.3375], ["Ge", 0.0075, 0.2578, 0.3379], ["Ge", 0.0024, 0.7508, 0.3366], ["Ge", 0.5056, 0.2649, 0.3424], ["Ge", 0.504, 0.7518, 0.3382], ["Ge", 0.1264, 0.1236, 0.2945], ["Ge", 0.3736, 0.3764, 0.2945], ["Ge", 0.1264, 0.6236, 0.2945], ["Ge", 0.3736, 0.8764, 0.2945], ["Ge", 0.6264, 0.1236, 0.2945], ["Ge", 0.8736, 0.3764, 0.2945], ["Ge", 0.6264, 0.6236, 0.2945], ["Ge", 0.8736, 0.8764, 0.2945], ["Ge", 0.0014, 0.9986, 0.2515], ["Ge", 0.2486, 0.2514, 0.2515], ["Ge", 0.0014, 0.4986, 0.2515], ["Ge", 0.2486, 0.7514, 0.2515], ["Ge", 0.5014, 0.9986, 0.2515], ["Ge", 0.7486, 0.2514, 0.2515], ["Ge", 0.5014, 0.4986, 0.2515], ["Ge", 0.7486, 0.7514, 0.2515], ["Ge", 0.3736, 0.1236, 0.2094], ["Ge", 0.3736, 0.6236, 0.2094], ["Ge", 0.8736, 0.1236, 0.2094], ["Ge", 0.8736, 0.6236, 0.2094], ["Si", 0.1264, 0.3764, 0.2094], ["Si", 0.1264, 0.8764, 0.2094], ["Si", 0.6264, 0.3764, 0.2094], ["Si", 0.6264, 0.8764, 0.2094], ["Si", 0.2486, 0.9986, 0.1683], ["Si", 0.2486, 0.4986, 0.1683], ["Si", 0.7486, 0.9986, 0.1683], ["Si", 0.7486, 0.4986, 0.1683], ["Ge", 0.0014, 0.2514, 0.1683], ["Ge", 0.0014, 0.7514, 0.1683], ["Ge", 0.5014, 0.2514, 0.1683], ["Ge", 0.5014, 0.7514, 0.1683], ["Ge", 0.1264, 0.1236, 0.1262], ["Ge", 0.3736, 0.3764, 0.1262], ["Ge", 0.1264, 0.6236, 0.1262], ["Ge", 0.3736, 0.8764, 0.1262], ["Ge", 0.6264, 0.1236, 0.1262], ["Ge", 0.8736, 0.3764, 0.1262], ["Ge", 0.6264, 0.6236, 0.1262], ["Ge", 0.8736, 0.8764, 0.1262], ["Ge", 0.0019, 0.997, 0.0803], ["Ge", 0.253, 0.2509, 0.0808], ["Ge", 0.0031, 0.4918, 0.0806], ["Ge", 0.2534, 0.7512, 0.0855], ["Ge", 0.5022, 0.9924, 0.0803], ["Ge", 0.7602, 0.2462, 0.0856], ["Ge", 0.4952, 0.4995, 0.0842], ["Ge", 0.7518, 0.7522, 0.0858], ["Ge", 0.3565, 0.1004, 0.0373], ["Ge", 0.3622, 0.6221, 0.0418], ["Ge", 0.8906, 0.1457, 0.0362], ["Ge", 0.8596, 0.6187, 0.0441], ["Si", 0.1374, 0.3781, 0.0348], ["Si", 0.1377, 0.8693, 0.0422], ["Si", 0.6301, 0.3694, 0.0498], ["Si", 0.639, 0.8637, 0.0396], ["Si", 0.2139, 0.9724, 0.9825], ["Si", 0.2274, 0.5359, 0.9918], ["Si", 0.7219, 0.9778, 0.9845], ["Si", 0.717, 0.5015, 0.0054], ["Ge", 0.0716, 0.2092, 0.9928], ["Ge", 0.0127, 0.7279, 0.0091], ["Ge", 0.4941, 0.2505, 0.0128], ["Ge", 0.5271, 0.7096, 0.0054], ["Si", 0.5855, 0.9095, 0.6237], ["N", 0.7755, 0.525, 0.7906], ["Al", 0.1356, 0.7361, 0.8501], ["N", 0.0806, 0.0462, 0.6397], ["Si", 0.7331, 0.776, 0.6806], ["N", 0.6315, 0.2808, 0.5926], ["O", 0.9586, 0.0316, 0.5252], ["N", 0.0992, 0.9306, 0.9512], ["Al", 0.9933, 0.5178, 0.5689], ["O", 0.634, 0.0546, 0.6327], ["N", 0.9801, 0.7658, 0.8375], ["O", 0.6058, 0.707, 0.7736], ["O", 0.6017, 0.5613, 0.8382], ["O", 0.5115, 0.3481, 0.5247], ["O", 0.8544, 0.4746, 0.7179], ["N", 0.1946, 0.6344, 0.8113], ["N", 0.383, 0.3262, 0.7338], ["N", 0.0548, 0.078, 0.711], ["O", 0.8467, 0.9295, 0.9643], ["O", 0.0497, 0.9245, 0.7861], ["Si", 0.8945, 0.3824, 0.9434], ["Si", 0.874, 0.4356, 0.7676], ["Si", 0.1156, 0.2974, 0.5507], ["N", 0.5007, 0.5159, 0.6374], ["Si", 0.3009, 0.5866, 0.9052], ["O", 0.3653, 0.4438, 0.5772], ["N", 0.785, 0.2268, 0.6853], ["Al", 0.6764, 0.0686, 0.4875], ["O", 0.8851, 0.1226, 0.6011], ["O", 0.6337, 0.1462, 0.5334], ["N", 0.4252, 0.535, 0.7834], ["O", 0.7109, 0.7047, 0.5322], ["O", 0.7883, 0.2964, 0.9288], ["Si", 0.1174, 0.4245, 0.6427], ["O", 0.7223, 0.9212, 0.4963], ["N", 0.0943, 0.413, 0.5894], ["N", 0.3383, 0.5077, 0.8641], ["N", 0.5043, 0.8334, 0.5066], ["N", 0.2722, 0.4132, 0.6516], ["Si", 0.3496, 0.3083, 0.6788], ["Si", 0.0165, 0.0725, 0.5895], ["Al", 0.0624, 0.0585, 0.7632], ["N", 0.6094, 0.189, 0.7462], ["Si", 0.5395, 0.3107, 0.7209], ["Si", 0.1093, 0.5737, 0.7729], ["Al", 0.9538, 0.1537, 0.4913], ["N", 0.937, 0.7711, 0.5196], ["N", 0.5299, 0.0495, 0.4607], ["O", 0.3812, 0.2222, 0.8763], ["N", 0.4916, 0.782, 0.638], ["N", 0.9916, 0.2973, 0.5187], ["Si", 0.4729, 0.9298, 0.9429], ["Si", 0.0037, 0.7668, 0.4717], ["N", 0.8184, 0.8486, 0.7815], ["Si", 0.9661, 0.8006, 0.7864], ["Al", 0.7844, 0.1112, 0.6433], ["Si", 0.7542, 0.5366, 0.8394], ["Si", 0.3862, 0.3281, 0.549], ["N", 0.9109, 0.532, 0.5226], ["N", 0.1288, 0.156, 0.5701], ["Si", 0.1282, 0.9045, 0.624], ["O", 0.228, 0.8608, 0.8697], ["O", 0.1227, 0.0965, 0.8904], ["Si", 0.8829, 0.3968, 0.5032], ["O", 0.8343, 0.4372, 0.9837], ["O", 0.0116, 0.2872, 0.9434], ["Al", 0.2776, 0.1273, 0.5451], ["O", 0.6765, 0.6413, 0.6102], ["O", 0.5925, 0.9501, 0.7798], ["N", 0.7296, 0.4041, 0.8649], ["N", 0.4568, 0.331, 0.9717], ["O", 0.3587, 0.7795, 0.568], ["N", 0.5862, 0.5618, 0.983], ["O", 0.368, 0.7102, 0.9086], ["Si", 0.433, 0.8886, 0.5481], ["N", 0.3468, 0.9923, 0.5222], ["Si", 0.7667, 0.2624, 0.8809], ["N", 0.9137, 0.8556, 0.4388], ["O", 0.7745, 0.8836, 0.8798], ["N", 0.2551, 0.1926, 0.6877], ["Si", 0.9689, 0.8545, 0.9555], ["Al", 0.8827, 0.3527, 0.6754], ["O", 0.4708, 0.8082, 0.9689], ["O", 0.9549, 0.4974, 0.9205], ["Si", 0.5676, 0.6474, 0.6434], ["N", 0.0589, 0.9183, 0.5794], ["N", 0.6147, 0.9917, 0.9491], ["Si", 0.8268, 0.9339, 0.738], ["O", 0.7599, 0.0996, 0.0078], ["O", 0.7081, 0.8444, 0.6384], ["N", 0.7996, 0.163, 0.4676], ["O", 0.407, 0.1934, 0.5733], ["Si", 0.7121, 0.5102, 0.6992], ["N", 0.8833, 0.4038, 0.4505], ["O", 0.829, 0.0735, 0.7505], ["N", 0.9501, 0.747, 0.9188], ["O", 0.7966, 0.6455, 0.8675], ["Si", 0.9934, 0.9693, 0.681], ["N", 0.5191, 0.9594, 0.582], ["Si", 0.8685, 0.7715, 0.8731], ["Al", 0.6597, 0.989, 0.8935], ["Al", 0.0439, 0.2229, 0.888], ["O", 0.8368, 0.2933, 0.7637], ["O", 0.212, 0.5062, 0.7438], ["Al", 0.3857, 0.8149, 0.8713], ["O", 0.9002, 0.2224, 0.8672], ["N", 0.766, 0.4615, 0.651], ["N", 0.0403, 0.3063, 0.6648], ["O", 0.858, 0.9951, 0.668], ["N", 0.8982, 0.6314, 0.59], ["N", 0.6668, 0.7138, 0.4531], ["Al", 0.3025, 0.3468, 0.8556], ["Si", 0.4299, 0.9489, 0.481], ["O", 0.747, 0.3616, 0.5193], ["O", 0.1504, 0.6262, 0.8972], ["N", 0.325, 0.9794, 0.9465], ["N", 0.0234, 0.6846, 0.7504], ["Si", 0.5262, 0.0781, 0.7717], ["N", 0.5013, 0.2928, 0.6712], ["Si", 0.3544, 0.7656, 0.6159], ["N", 0.0621, 0.1183, 0.4475], ["O", 0.9473, 0.8794, 0.7187], ["Al", 0.5982, 0.3762, 0.634], ["N", 0.3258, 0.5193, 0.9517], ["O", 0.5189, 0.3416, 0.8391], ["O", 0.4061, 0.7332, 0.8293], ["Si", 0.0161, 0.898, 0.5301], ["O", 0.1013, 0.8692, 0.4894], ["O", 0.1536, 0.1815, 0.7769], ["Si", 0.1117, 0.1688, 0.6742], ["Al", 0.1176, 0.3232, 0.8032], ["N", 0.6144, 0.4417, 0.7302], ["Si", 0.4789, 0.4688, 0.9557], ["Al", 0.0118, 0.6841, 0.6909], ["Si", 0.8047, 0.5997, 0.627], ["N", 0.0567, 0.6397, 0.4522], ["N", 0.6493, 0.6494, 0.6883], ["Si", 0.6516, 0.7966, 0.4985], ["N", 0.7031, 0.8709, 0.7177], ["N", 0.02, 0.4432, 0.7839], ["O", 0.495, 0.917, 0.892], ["N", 0.3683, 0.8989, 0.4363], ["O", 0.273, 0.3608, 0.8013], ["Si", 0.3597, 0.5026, 0.6215], ["N", 0.1013, 0.6153, 0.976], ["N", 0.2561, 0.2904, 0.5264], ["Si", 0.763, 0.1978, 0.7347], ["O", 0.0589, 0.5498, 0.6625], ["O", 0.4934, 0.1173, 0.8173], ["O", 0.1374, 0.3154, 0.8572], ["Al", 0.5584, 0.1256, 0.5851], ["O", 0.8588, 0.6943, 0.668], ["Al", 0.5918, 0.5526, 0.7772], ["Si", 0.6402, 0.2944, 0.5421], ["Si", 0.5803, 0.4431, 0.8663], ["Si", 0.8496, 0.664, 0.5401], ["Si", 0.33, 0.4411, 0.7628], ["Si", 0.3456, 0.605, 0.8205], ["Si", 0.0339, 0.6189, 0.9285], ["Al", 0.2905, 0.1784, 0.7417], ["O", 0.2974, 0.6346, 0.6234], ["Si", 0.5121, 0.2014, 0.8554], ["O", 0.5363, 0.4689, 0.9112], ["N", 0.65, 0.1574, 0.8767], ["O", 0.0584, 0.8323, 0.6617], ["O", 0.3956, 0.0704, 0.7513], ["Al", 0.1935, 0.9732, 0.9064], ["O", 0.2647, 0.8696, 0.6312], ["Si", 0.6682, 0.8294, 0.7675]]}, "structure_after_r2scan": {"lattice_angstrom": [[11.229, 0.0, 0.0], [0.0, 11.229, 0.0], [0.0, 0.0, 33.363]], "sites_fractional": [["Ge", 0.993, 0.9861, 0.4166], ["Ge", 0.1767, 0.2119, 0.4257], ["Ge", 0.9797, 0.5159, 0.4248], ["Ge", 0.282, 0.7822, 0.4123], ["Ge", 0.487, 0.0033, 0.409], ["Ge", 0.786, 0.2775, 0.427], ["Ge", 0.5742, 0.5745, 0.451], ["Ge", 0.7712, 0.7822, 0.4162], ["Ge", 0.3502, 0.1389, 0.3775], ["Ge", 0.3997, 0.6075, 0.3856], ["Ge", 0.8735, 0.1262, 0.3758], ["Ge", 0.863, 0.6266, 0.3746], ["Si", 0.1165, 0.3894, 0.384], ["Si", 0.1268, 0.878, 0.3739], ["Si", 0.6265, 0.3896, 0.3858], ["Si", 0.6321, 0.8868, 0.3734], ["Si", 0.2491, 0.0013, 0.3348], ["Si", 0.2543, 0.5014, 0.341], ["Si", 0.7514, 0.0057, 0.334], ["Si", 0.7429, 0.4936, 0.3371], ["Ge", 0.0066, 0.2567, 0.3383], ["Ge", 0.0003, 0.7485, 0.3362], ["Ge", 0.5025, 0.2618, 0.3407], ["Ge", 0.5015, 0.7495, 0.3384], ["Ge", 0.1264, 0.1236, 0.2945], ["Ge", 0.3736, 0.3764, 0.2945], ["Ge", 0.1264, 0.6236, 0.2945], ["Ge", 0.3736, 0.8764, 0.2945], ["Ge", 0.6264, 0.1236, 0.2945], ["Ge", 0.8736, 0.3764, 0.2945], ["Ge", 0.6264, 0.6236, 0.2945], ["Ge", 0.8736, 0.8764, 0.2945], ["Ge", 0.0014, 0.9986, 0.2515], ["Ge", 0.2486, 0.2514, 0.2515], ["Ge", 0.0014, 0.4986, 0.2515], ["Ge", 0.2486, 0.7514, 0.2515], ["Ge", 0.5014, 0.9986, 0.2515], ["Ge", 0.7486, 0.2514, 0.2515], ["Ge", 0.5014, 0.4986, 0.2515], ["Ge", 0.7486, 0.7514, 0.2515], ["Ge", 0.3736, 0.1236, 0.2094], ["Ge", 0.3736, 0.6236, 0.2094], ["Ge", 0.8736, 0.1236, 0.2094], ["Ge", 0.8736, 0.6236, 0.2094], ["Si", 0.1264, 0.3764, 0.2094], ["Si", 0.1264, 0.8764, 0.2094], ["Si", 0.6264, 0.3764, 0.2094], ["Si", 0.6264, 0.8764, 0.2094], ["Si", 0.2486, 0.9986, 0.1683], ["Si", 0.2486, 0.4986, 0.1683], ["Si", 0.7486, 0.9986, 0.1683], ["Si", 0.7486, 0.4986, 0.1683], ["Ge", 0.0014, 0.2514, 0.1683], ["Ge", 0.0014, 0.7514, 0.1683], ["Ge", 0.5014, 0.2514, 0.1683], ["Ge", 0.5014, 0.7514, 0.1683], ["Ge", 0.1264, 0.1236, 0.1262], ["Ge", 0.3736, 0.3764, 0.1262], ["Ge", 0.1264, 0.6236, 0.1262], ["Ge", 0.3736, 0.8764, 0.1262], ["Ge", 0.6264, 0.1236, 0.1262], ["Ge", 0.8736, 0.3764, 0.1262], ["Ge", 0.6264, 0.6236, 0.1262], ["Ge", 0.8736, 0.8764, 0.1262], ["Ge", 0.9993, 0.9982, 0.0795], ["Ge", 0.2522, 0.2502, 0.0799], ["Ge", 0.0009, 0.4912, 0.0807], ["Ge", 0.2541, 0.7494, 0.0854], ["Ge", 0.5015, 0.9896, 0.08], ["Ge", 0.7588, 0.2454, 0.0853], ["Ge", 0.4945, 0.4976, 0.0838], ["Ge", 0.7507, 0.7515, 0.0856], ["Ge", 0.3524, 0.0936, 0.0363], ["Ge", 0.3591, 0.6176, 0.041], ["Ge", 0.8851, 0.1456, 0.0341], ["Ge", 0.8552, 0.6139, 0.0442], ["Si", 0.1329, 0.3776, 0.0343], ["Si", 0.1326, 0.8625, 0.0425], ["Si", 0.628, 0.3665, 0.0489], ["Si", 0.6353, 0.8603, 0.0391], ["Si", 0.2122, 0.951, 0.981], ["Si", 0.2196, 0.5338, 0.9906], ["Si", 0.7154, 0.975, 0.9837], ["Si", 0.7118, 0.4989, 0.004], ["Ge", 0.0662, 0.2085, 0.9912], ["Ge", 0.0055, 0.7243, 0.0089], ["Ge", 0.4894, 0.2455, 0.0129], ["Ge", 0.5237, 0.7051, 0.0044], ["Si", 0.5761, 0.905, 0.6213], ["N", 0.761, 0.5167, 0.7895], ["Al", 0.1268, 0.7322, 0.8488], ["N", 0.0755, 0.0434, 0.6376], ["Si", 0.7228, 0.7725, 0.6785], ["N", 0.6211, 0.2789, 0.5904], ["O", 0.9474, 0.0249, 0.5185], ["N", 0.0934, 0.9227, 0.9504], ["Al", 0.9827, 0.5128, 0.5683], ["O", 0.6267, 0.0503, 0.6298], ["N", 0.9715, 0.7629, 0.8365], ["O", 0.5928, 0.6987, 0.77], ["O", 0.5903, 0.5562, 0.8378], ["O", 0.5022, 0.3445, 0.5219], ["O", 0.8427, 0.469, 0.7169], ["N", 0.1845, 0.6291, 0.81], ["N", 0.3717, 0.3208, 0.7322], ["N", 0.044, 0.0707, 0.7086], ["O", 0.8411, 0.9288, 0.9633], ["O", 0.026, 0.9258, 0.7832], ["Si", 0.8882, 0.3811, 0.9416], ["Si", 0.8621, 0.4299, 0.7667], ["Si", 0.107, 0.2951, 0.5489], ["N", 0.49, 0.511, 0.6353], ["Si", 0.2931, 0.5833, 0.9038], ["O", 0.3551, 0.4383, 0.5751], ["N", 0.7758, 0.2196, 0.6838], ["Al", 0.6714, 0.0687, 0.4862], ["O", 0.8779, 0.1241, 0.5986], ["O", 0.6281, 0.1448, 0.5313], ["N", 0.4142, 0.5275, 0.7822], ["O", 0.7041, 0.7058, 0.5315], ["O", 0.7821, 0.2928, 0.9283], ["Si", 0.1066, 0.42, 0.6416], ["O", 0.7178, 0.9211, 0.4936], ["N", 0.0852, 0.4078, 0.5875], ["N", 0.3286, 0.5026, 0.8627], ["N", 0.4991, 0.8327, 0.5041], ["N", 0.2617, 0.4082, 0.6498], ["Si", 0.3385, 0.3036, 0.6779], ["Si", 0.0101, 0.0728, 0.5898], ["Al", 0.0289, 0.0624, 0.7611], ["N", 0.5998, 0.1804, 0.7443], ["Si", 0.5289, 0.3037, 0.7194], ["Si", 0.0975, 0.5686, 0.7719], ["Al", 0.9482, 0.1534, 0.4895], ["N", 0.9302, 0.7674, 0.5181], ["N", 0.5259, 0.0514, 0.4592], ["O", 0.3723, 0.2173, 0.8746], ["N", 0.4817, 0.7776, 0.6346], ["N", 0.9834, 0.2963, 0.5162], ["Si", 0.4681, 0.922, 0.9414], ["Si", 0.9983, 0.7628, 0.4712], ["N", 0.804, 0.8378, 0.7794], ["Si", 0.9537, 0.7964, 0.7857], ["Al", 0.7772, 0.107, 0.6412], ["Si", 0.7424, 0.5326, 0.8386], ["Si", 0.3774, 0.3241, 0.5468], ["N", 0.902, 0.5303, 0.5211], ["N", 0.1186, 0.1519, 0.5664], ["Si", 0.1183, 0.9012, 0.6218], ["O", 0.2193, 0.8575, 0.868], ["O", 0.1123, 0.0924, 0.8909], ["Si", 0.8741, 0.3955, 0.5022], ["O", 0.8291, 0.4394, 0.9814], ["O", 0.0055, 0.2865, 0.9417], ["Al", 0.2688, 0.1241, 0.5429], ["O", 0.6664, 0.6347, 0.6081], ["O", 0.577, 0.9416, 0.777], ["N", 0.7202, 0.401, 0.8647], ["N", 0.4443, 0.3326, 0.9741], ["O", 0.3523, 0.7737, 0.5643], ["N", 0.5822, 0.5593, 0.9812], ["O", 0.361, 0.7065, 0.9063], ["Si", 0.4245, 0.8858, 0.5459], ["N", 0.3395, 0.9899, 0.5195], ["Si", 0.7577, 0.2592, 0.8804], ["N", 0.9116, 0.8511, 0.4367], ["O", 0.7666, 0.8807, 0.8787], ["N", 0.2438, 0.1883, 0.6865], ["Si", 0.9607, 0.8493, 0.9554], ["Al", 0.8719, 0.3474, 0.6745], ["O", 0.4668, 0.7997, 0.967], ["O", 0.9491, 0.4949, 0.9182], ["Si", 0.5573, 0.6422, 0.6412], ["N", 0.0468, 0.9187, 0.5771], ["N", 0.6081, 0.9864, 0.9481], ["Si", 0.8168, 0.9242, 0.737], ["O", 0.7522, 0.0983, 0.0068], ["O", 0.6975, 0.8386, 0.6359], ["N", 0.7944, 0.1615, 0.4645], ["O", 0.3979, 0.1892, 0.5706], ["Si", 0.7011, 0.5054, 0.6979], ["N", 0.8761, 0.4027, 0.4489], ["O", 0.8281, 0.0664, 0.7491], ["N", 0.9414, 0.7435, 0.918], ["O", 0.7873, 0.6432, 0.8654], ["Si", 0.9831, 0.9628, 0.6788], ["N", 0.5107, 0.9566, 0.5795], ["Si", 0.86, 0.7682, 0.8722], ["Al", 0.652, 0.9857, 0.8924], ["Al", 0.0345, 0.2194, 0.8875], ["O", 0.8276, 0.2862, 0.7621], ["O", 0.2003, 0.5004, 0.7428], ["Al", 0.3773, 0.8117, 0.8692], ["O", 0.8911, 0.2194, 0.8662], ["N", 0.7555, 0.4557, 0.6497], ["N", 0.0293, 0.3016, 0.6632], ["O", 0.8511, 0.9873, 0.6627], ["N", 0.888, 0.6265, 0.589], ["N", 0.6667, 0.7122, 0.453], ["Al", 0.2914, 0.3412, 0.8542], ["Si", 0.4257, 0.95, 0.4791], ["O", 0.7367, 0.3588, 0.516], ["O", 0.1427, 0.6246, 0.8961], ["N", 0.3194, 0.9686, 0.9447], ["N", 0.0133, 0.6808, 0.7495], ["Si", 0.5139, 0.0722, 0.7706], ["N", 0.4899, 0.287, 0.6694], ["Si", 0.3449, 0.7598, 0.6125], ["N", 0.058, 0.1193, 0.4451], ["O", 0.9334, 0.8699, 0.7151], ["Al", 0.5871, 0.3716, 0.6328], ["N", 0.3181, 0.5192, 0.9506], ["O", 0.5125, 0.3357, 0.8373], ["O", 0.396, 0.728, 0.8274], ["Si", 0.0068, 0.8969, 0.5282], ["O", 0.0955, 0.8648, 0.4879], ["O", 0.1296, 0.1802, 0.7746], ["Si", 0.101, 0.1645, 0.6733], ["Al", 0.1036, 0.319, 0.8025], ["N", 0.6027, 0.4358, 0.7281], ["Si", 0.4701, 0.4671, 0.9553], ["Al", 0.0001, 0.6816, 0.6901], ["Si", 0.7938, 0.5948, 0.6262], ["N", 0.0509, 0.6391, 0.4491], ["N", 0.6404, 0.6447, 0.6857], ["Si", 0.6472, 0.798, 0.498], ["N", 0.6917, 0.8678, 0.7154], ["N", 0.0076, 0.4398, 0.7829], ["O", 0.489, 0.9114, 0.8904], ["N", 0.3667, 0.9018, 0.4336], ["O", 0.2605, 0.3533, 0.8], ["Si", 0.349, 0.497, 0.6197], ["N", 0.0935, 0.6136, 0.9749], ["N", 0.2472, 0.2868, 0.5234], ["Si", 0.7536, 0.1906, 0.7333], ["O", 0.047, 0.5463, 0.6605], ["O", 0.4894, 0.1096, 0.8169], ["O", 0.127, 0.3104, 0.8563], ["Al", 0.5507, 0.1224, 0.5837], ["O", 0.8488, 0.6905, 0.6662], ["Al", 0.5809, 0.5447, 0.7761], ["Si", 0.6305, 0.2926, 0.5404], ["Si", 0.5702, 0.4373, 0.8656], ["Si", 0.8421, 0.662, 0.5396], ["Si", 0.318, 0.4342, 0.7617], ["Si", 0.3358, 0.5996, 0.8191], ["Si", 0.0261, 0.6167, 0.9274], ["Al", 0.2733, 0.1722, 0.7408], ["O", 0.287, 0.6296, 0.6197], ["Si", 0.5044, 0.1967, 0.8543], ["O", 0.5254, 0.4573, 0.9107], ["N", 0.6414, 0.154, 0.8763], ["O", 0.0509, 0.8285, 0.6594], ["O", 0.3813, 0.0686, 0.7517], ["Al", 0.1851, 0.9687, 0.9052], ["O", 0.2552, 0.8657, 0.626], ["Si", 0.6537, 0.822, 0.7648]]}, "definitions": "The barrier for holes is the channel's valence edge less the insulator's, and that for electrons is the insulator's conduction edge less the channel's. By our own rule, the glass's valence edge passes over one filled level for every 20 anions, which in oxides usually puts it 0.2 to 0.7 eV under the highest, and with nitrogen can put it further. Its conduction edge passes over up to as many empty levels that are spread over fewer than ten atoms.", "notes_on_the_results": {"why_null": "Most of this design's stacks have no gap, so charge can cross their interfaces and pin the line-up. The mean barriers are left null, as are those of each stack with no gap."}, "run_times": ["r²SCAN and HSE06 on the channel's crystal in our DFT code (8 atoms): 227 s on 16 vCPUs (AMD EPYC).", "melt, quench and vibrations of the glass with PET-MAD, 6 runs (124 atoms): 2,562 to 3,800 s each on 4 vCPUs (AMD EPYC).", "r²SCAN relaxation of the glass in our DFT code, 6 runs (124 atoms): 82 to 322 s each on 16 vCPUs (AMD EPYC, Intel Xeon).", "levels of the glass in our DFT code, once with HSE06 and twice with dielectric-dependent PBE0, 6 runs (124 atoms): 240 to 288 s each on 16 vCPUs (AMD EPYC).", "melt and quench of the insulator on the channel with PET-MAD, 10 runs (257 atoms): 611 to 1,524 s each on 16 vCPUs (AMD EPYC, Intel Xeon).", "r²SCAN relaxation of the stack in our DFT code, 10 runs (257 atoms): 231 to 495 s each on 16 vCPUs (AMD EPYC, Intel Xeon)."]}